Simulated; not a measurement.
{"formula": "Cr3GeN", "space_group": "P-42_1m", "property": "magnetic ground state among collinear orders", "method": {"name": "r²SCAN", "program": "dft", "known_error": "On metals of V to Ni other than oxides and halides in our tests, it told rightly whether a magnet has a net moment or is an antiferromagnet in 82 of 96, made strong magnets' net moments 14% too large on average, and gave moments to 13 of 22 that have no magnetic order."}, "notes": ["The moments are spins alone, and a site's is that within a sphere whose radius is about 0.4 of its atom's shortest bond.", "A label such as Cr1 counts that element's sites, in the structure's order.", "A real form can lie above another if it is made at high pressure or temperature. DFT can also misrank two forms, as r²SCAN puts rutile above anatase, and hcp Co above bcc.", "r²SCAN can give a metal moments that are too large, or that the real one lacks, and can choose the wrong order.", "r²SCAN's large moments on Cr made several metals' volumes over 5% too large in our tests.", "r²SCAN puts the magnetic metals Cr, Fe and Co too low in energy beside many of their compounds, so this crystal's energy above the hull may be too high."], "caution": "Some of these results are doubtful; see the notes after them.", "structure": {"cell": {"a": 5.583, "c": 4.032}, "sites": [["Cr", "2a", 0, 0, 0], ["Cr", "4e", 0.2135, 0.7135, 0.4344], ["Ge", "2c", 0, 0.5, 0.9505], ["N", "2b", 0, 0, 0.5]], "relaxed_in": "r²SCAN", "starting_structure": "a measured one from the Crystallography Open Database"}, "values": {"magnetic_order": "antiferromagnetic", "kind_of_order_is_decided_in_this_method": true, "net_moment_μB_per_formula_unit": 0.0, "site_moments_μB": {"Cr1": [2.51, -2.51], "Cr2": [2.4, -2.4]}, "list_of_orders": [{"order": "the ground state's order (spins opposed in all of the Cr1–Cr2 pairs at 2.65 Å, all of the Cr2–Cr2 pairs at 2.87 Å, none at 3.99 Å, all of the Cr1–Cr1 pairs at 4.03 Å and all of the Cr2–Cr2 pairs at 4.03 Å)", "energy_meV_per_magnetic_atom": -414}, {"order": "spins opposed in all of the Cr1–Cr2 pairs at 2.65 Å, none of the Cr2–Cr2 pairs at 2.87 Å, none at 3.99 Å, none of the Cr1–Cr1 pairs at 4.03 Å and none of the Cr2–Cr2 pairs at 4.03 Å", "energy_meV_per_magnetic_atom": -328}, {"order": "spins opposed in half of the Cr1–Cr2 pairs at 2.65 Å, all of the Cr2–Cr2 pairs at 2.87 Å, none at 3.99 Å, none of the Cr1–Cr1 pairs at 4.03 Å and none of the Cr2–Cr2 pairs at 4.03 Å", "energy_meV_per_magnetic_atom": -297}, {"order": "spins opposed in half of the Cr1–Cr2 pairs at 2.65 Å, half of the Cr2–Cr2 pairs at 2.87 Å, all at 3.99 Å, all of the Cr1–Cr1 pairs at 4.03 Å and all of the Cr2–Cr2 pairs at 4.03 Å", "energy_meV_per_magnetic_atom": -252}, {"order": "parallel spins", "energy_meV_per_magnetic_atom": 0}]}, "ground_state": {"method": "r²SCAN", "program": "dft", "energy_above_hull_meV_per_atom": 33}, "notes_on_the_results": {"notes": ["By their coarse meshes of k-points, the list's energies can be several meV off.", "Its volume ends 8% larger than in the measured structure from which it began, which is beyond the usual error.", "Another structure of this formula, one built by analogy with a form of V₃GeN, in space group Cmcm, lies 17 meV per atom below the crystal.", "Spins are opposed in all of the Cr1–Cr2 pairs at 2.65 Å and in all of the Cr2–Cr2 pairs at 2.87 Å. The pairs that N bridges at over 140° are Cr–N–Cr at 3.99 Å (165°), all parallel; and Cr–N–Cr at 4.03 Å (180°), all opposed.", "This is the lowest state found from 29 collinear starts. The list's distances and energies, per Cr, are from rougher runs with fewer k-points, on one structure close to the final one. With the two compared states relaxed and with the full k-points, this state lies 78 meV per Cr below the state that parallel spins led to. Some spins of a parallel start turned over by themselves, so there is no relaxed parallel state to compare with. The list leaves out further states, from −194 up."]}}